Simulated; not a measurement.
{"series": "Responses to fields and strains: GaN with 8 Mg on cation sites and 8 X on cation sites, in a cell of 48 formula units, as a film at 0% strain", "what_changes": "the element X", "about": "These values are gathered from the members' own records, and the series may have further members that aren't given here. A pair of members is compared in the methods that have both. The methods disagree on it if two put it in opposite orders, each by more than any stated margin, and it's otherwise too close to tell if one is within that margin. Signs are counted likewise. A percentage is null where the mean size is within the margin. Agreement between methods doesn't show that they're right.", "quantities": [{"quantity": "the wurtzite phase's static permittivity along c", "methods_and_checks": ["DFT, for one domain at 0 K, from structures that the learned potential PET-MAD proposed. Each functional has its own relaxations. Against measurements, the static permittivity of stress-free cells in r²SCAN+rVV10 had errors of +0 to +1% (2 values) in GaN."], "members": [{"member": "Ti", "r²SCAN+rVV10": 12.48, "r²SCAN": 12.58, "PBEsol": 13.41, "LDA": 12.98}, {"member": "Zr", "r²SCAN+rVV10": 13.51, "r²SCAN": 13.47, "PBEsol": 14.3, "LDA": 14.11}, {"member": "Hf", "r²SCAN+rVV10": 12.33, "r²SCAN": 12.34, "PBEsol": 13.09, "LDA": 12.75}, {"member": "Si", "r²SCAN+rVV10": 10.46, "r²SCAN": 10.56, "PBEsol": 11.14, "LDA": 10.71}], "agreement": {"margin": 0.05, "all methods": {"on_each_member's_sign": {"agree": 4, "disagree": 0}, "on_each_pair's_order": {"agree": 6, "disagree": 0}}, "r²SCAN against r²SCAN+rVV10": {"on_each_member's_sign": {"agree": 4, "disagree": 0}, "on_each_pair's_order": {"agree": 6, "disagree": 0}, "mean_difference": 0.0425, "mean_absolute_difference_as_percent_of_the_mean_size": 0.5, "mean_absolute_difference_in_changes_between_members_as_percent_of_their_mean_size": 5.5}, "PBEsol against r²SCAN+rVV10": {"on_each_member's_sign": {"agree": 4, "disagree": 0}, "on_each_pair's_order": {"agree": 6, "disagree": 0}, "mean_difference": 0.79, "mean_absolute_difference_as_percent_of_the_mean_size": 6.5, "mean_absolute_difference_in_changes_between_members_as_percent_of_their_mean_size": 8.4}, "LDA against r²SCAN+rVV10": {"on_each_member's_sign": {"agree": 4, "disagree": 0}, "on_each_pair's_order": {"agree": 6, "disagree": 0}, "mean_difference": 0.442, "mean_absolute_difference_as_percent_of_the_mean_size": 3.6, "mean_absolute_difference_in_changes_between_members_as_percent_of_their_mean_size": 12.2}}}, {"quantity": "the wurtzite phase's e33, in C/m²", "methods_and_checks": ["DFT, for one domain at 0 K, from structures that the learned potential PET-MAD proposed. Each functional has its own relaxations. This quantity wasn't checked against measurements in GaN."], "members": [{"member": "Ti", "r²SCAN+rVV10": 1.15, "r²SCAN": 1.07, "PBEsol": 1.14, "LDA": 1.23}, {"member": "Zr", "r²SCAN+rVV10": 1.83, "r²SCAN": 1.71, "PBEsol": 1.79, "LDA": 1.97}, {"member": "Hf", "r²SCAN+rVV10": 1.66, "r²SCAN": 1.55, "PBEsol": 1.6, "LDA": 1.72}, {"member": "Si", "r²SCAN+rVV10": 0.92, "r²SCAN": 0.85, "PBEsol": 0.9, "LDA": 0.97}], "agreement": {"margin": 0.015, "all methods": {"on_each_member's_sign": {"agree": 4, "disagree": 0}, "on_each_pair's_order": {"agree": 6, "disagree": 0}}, "r²SCAN against r²SCAN+rVV10": {"on_each_member's_sign": {"agree": 4, "disagree": 0}, "on_each_pair's_order": {"agree": 6, "disagree": 0}, "mean_difference": -0.095, "mean_absolute_difference_as_percent_of_the_mean_size": 6.8, "mean_absolute_difference_in_changes_between_members_as_percent_of_their_mean_size": 5.6}, "PBEsol against r²SCAN+rVV10": {"on_each_member's_sign": {"agree": 4, "disagree": 0}, "on_each_pair's_order": {"agree": 6, "disagree": 0}, "mean_difference": -0.0325, "mean_absolute_difference_as_percent_of_the_mean_size": 2.3, "mean_absolute_difference_in_changes_between_members_as_percent_of_their_mean_size": 5.2}, "LDA against r²SCAN+rVV10": {"on_each_member's_sign": {"agree": 4, "disagree": 0}, "on_each_pair's_order": {"agree": 6, "disagree": 0}, "mean_difference": 0.0825, "mean_absolute_difference_as_percent_of_the_mean_size": 5.9, "mean_absolute_difference_in_changes_between_members_as_percent_of_their_mean_size": 9.0}}}, {"quantity": "the wurtzite phase's d33 with its plane clamped, in pm/V", "methods_and_checks": ["DFT, for one domain at 0 K, from structures that the learned potential PET-MAD proposed. Each functional has its own relaxations. This quantity wasn't checked against measurements in GaN."], "members": [{"member": "Ti", "r²SCAN+rVV10": 3.96, "r²SCAN": 3.71, "PBEsol": 4.17, "LDA": 4.24}, {"member": "Zr", "r²SCAN+rVV10": 7.48, "r²SCAN": 6.97, "PBEsol": 7.81, "LDA": 8.19}, {"member": "Hf", "r²SCAN+rVV10": 6.58, "r²SCAN": 6.11, "PBEsol": 6.71, "LDA": 6.87}, {"member": "Si", "r²SCAN+rVV10": 2.55, "r²SCAN": 2.39, "PBEsol": 2.67, "LDA": 2.69}], "agreement": {"margin": 0.05, "all methods": {"on_each_member's_sign": {"agree": 4, "disagree": 0}, "on_each_pair's_order": {"agree": 6, "disagree": 0}}, "r²SCAN against r²SCAN+rVV10": {"on_each_member's_sign": {"agree": 4, "disagree": 0}, "on_each_pair's_order": {"agree": 6, "disagree": 0}, "mean_difference": -0.348, "mean_absolute_difference_as_percent_of_the_mean_size": 6.8, "mean_absolute_difference_in_changes_between_members_as_percent_of_their_mean_size": 7.3}, "PBEsol against r²SCAN+rVV10": {"on_each_member's_sign": {"agree": 4, "disagree": 0}, "on_each_pair's_order": {"agree": 6, "disagree": 0}, "mean_difference": 0.197, "mean_absolute_difference_as_percent_of_the_mean_size": 3.8, "mean_absolute_difference_in_changes_between_members_as_percent_of_their_mean_size": 4.1}, "LDA against r²SCAN+rVV10": {"on_each_member's_sign": {"agree": 4, "disagree": 0}, "on_each_pair's_order": {"agree": 6, "disagree": 0}, "mean_difference": 0.355, "mean_absolute_difference_as_percent_of_the_mean_size": 6.9, "mean_absolute_difference_in_changes_between_members_as_percent_of_their_mean_size": 9.9}}}, {"quantity": "the wurtzite phase's thickness coupling kt², in %", "methods_and_checks": ["DFT, for one domain at 0 K, from structures that the learned potential PET-MAD proposed. Each functional has its own relaxations. This quantity wasn't checked against measurements in GaN."], "members": [{"member": "Ti", "r²SCAN+rVV10": 4.0, "r²SCAN": 3.5, "PBEsol": 3.9, "LDA": 4.3}, {"member": "Zr", "r²SCAN+rVV10": 10.3, "r²SCAN": 9.1, "PBEsol": 10.0, "LDA": 11.4}, {"member": "Hf", "r²SCAN+rVV10": 9.1, "r²SCAN": 8.0, "PBEsol": 8.5, "LDA": 9.5}, {"member": "Si", "r²SCAN+rVV10": 2.5, "r²SCAN": 2.1, "PBEsol": 2.4, "LDA": 2.7}], "agreement": {"margin": 0.15, "all methods": {"on_each_member's_sign": {"agree": 4, "disagree": 0}, "on_each_pair's_order": {"agree": 6, "disagree": 0}}, "r²SCAN against r²SCAN+rVV10": {"on_each_member's_sign": {"agree": 4, "disagree": 0}, "on_each_pair's_order": {"agree": 6, "disagree": 0}, "mean_difference": -0.8, "mean_absolute_difference_as_percent_of_the_mean_size": 12.4, "mean_absolute_difference_in_changes_between_members_as_percent_of_their_mean_size": 10.5}, "PBEsol against r²SCAN+rVV10": {"on_each_member's_sign": {"agree": 4, "disagree": 0}, "on_each_pair's_order": {"agree": 6, "disagree": 0}, "mean_difference": -0.275, "mean_absolute_difference_as_percent_of_the_mean_size": 4.2, "mean_absolute_difference_in_changes_between_members_as_percent_of_their_mean_size": 6.0}, "LDA against r²SCAN+rVV10": {"on_each_member's_sign": {"agree": 4, "disagree": 0}, "on_each_pair's_order": {"agree": 6, "disagree": 0}, "mean_difference": 0.5, "mean_absolute_difference_as_percent_of_the_mean_size": 7.7, "mean_absolute_difference_in_changes_between_members_as_percent_of_their_mean_size": 9.8}}}, {"quantity": "the wurtzite phase's C33, in GPa", "methods_and_checks": ["DFT, for one domain at 0 K, from structures that the learned potential PET-MAD proposed. Each functional has its own relaxations. Against measurements, the stiffness of stress-free cells in r²SCAN+rVV10 had errors of −2 to +5% (5 values) in GaN."], "members": [{"member": "Ti", "r²SCAN+rVV10": 291.0, "r²SCAN": 290.0, "PBEsol": 274.0, "LDA": 290.0}, {"member": "Zr", "r²SCAN+rVV10": 245.0, "r²SCAN": 245.0, "PBEsol": 230.0, "LDA": 241.0}, {"member": "Hf", "r²SCAN+rVV10": 253.0, "r²SCAN": 253.0, "PBEsol": 239.0, "LDA": 251.0}, {"member": "Si", "r²SCAN+rVV10": 360.0, "r²SCAN": 356.0, "PBEsol": 339.0, "LDA": 362.0}], "agreement": {"margin": 1.5, "all methods": {"on_each_member's_sign": {"agree": 4, "disagree": 0}, "on_each_pair's_order": {"agree": 6, "disagree": 0}}, "r²SCAN against r²SCAN+rVV10": {"on_each_member's_sign": {"agree": 4, "disagree": 0}, "on_each_pair's_order": {"agree": 6, "disagree": 0}, "mean_difference": -1.25, "mean_absolute_difference_as_percent_of_the_mean_size": 0.4, "mean_absolute_difference_in_changes_between_members_as_percent_of_their_mean_size": 3.4}, "PBEsol against r²SCAN+rVV10": {"on_each_member's_sign": {"agree": 4, "disagree": 0}, "on_each_pair's_order": {"agree": 6, "disagree": 0}, "mean_difference": -16.8, "mean_absolute_difference_as_percent_of_the_mean_size": 5.8, "mean_absolute_difference_in_changes_between_members_as_percent_of_their_mean_size": 6.0}, "LDA against r²SCAN+rVV10": {"on_each_member's_sign": {"agree": 4, "disagree": 0}, "on_each_pair's_order": {"agree": 6, "disagree": 0}, "mean_difference": -1.25, "mean_absolute_difference_as_percent_of_the_mean_size": 0.8, "mean_absolute_difference_in_changes_between_members_as_percent_of_their_mean_size": 5.0}}}]}